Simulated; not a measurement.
{"formula": "UPu4O10", "space_group": "I4/m", "property": "magnetic ordering temperature, exchange couplings and magnons", "method": {"name": "r²SCAN+U (U = 1 eV on uranium and 1 eV on Pu) fit to collinear orders' energies, with a classical Monte Carlo", "program": "The DFT code and UppASD 6.0.2", "known_error": "Our tests had too few crystals with such spins to give its error."}, "notes": ["The couplings are from the energies of collinear orders, with the relaxed crystal held. 39 runs were made, in cells of up to 30 atoms. The k-meshes have 48 to 96 points. The order's distortion, which is averaged out of the structure, is left out of these runs too. It lowers the calculated order, so the model can understate that order's stability and its ordering temperature.", "The Curie–Weiss temperature is much rougher than an ordering temperature, and can have the wrong sign where couplings compete.", "With a U the couplings and magnons may still be too strong. Classical spins order too low, which can hide that in the temperature.", "The remaining notes are on the crystal's structure and ground state.", "The ground state's moments on uranium and plutonium are the spins alone, without the orbital moments that spin–orbit coupling brings. The real moments on uranium and plutonium, and their order, may be quite different, or they may vanish.", "In our tests on UO₂, CeO₂ and CeF₃, the gap in r²SCAN+U was about 1 to 3 eV too narrow (against the measured gaps in Chen and Kaltsoyannis, J. Phys. Chem. C 126, 11426, 2022; Lukens et al., Chemical Science, 2023; and Itoh et al., Journal of Luminescence, 2009).", "r²SCAN+U can choose the wrong magnetic order, or give one to a crystal that really has none."], "caution": "Some of these results are doubtful; see the notes after them.", "structure": {"cell": {"a": 8.568, "c": 5.421}, "sites": [["U", "2a", 0, 0, 0], ["Pu", "8h", 0.1997, 0.4004, 0], ["O", "4d", 0, 0.5, 0.25], ["O", "16i", 0.1004, 0.1991, 0.2493]], "relaxed_in": "r²SCAN+U (U = 1 eV on uranium and 1 eV on Pu)", "starting_structure": "a calculated one from the Alexandria database"}, "values": {"curie_temperature_K": null}, "ground_state": {"method": "r²SCAN+U", "program": "dft", "energy_above_hull_meV_per_atom": 2, "magnetic_order": "ferromagnetic"}, "notes_on_the_results": {"notes": ["The fit is too poor for any of the figures below to be given as a value. Such a misfit comes from couplings of more than two spins, from orbitals that are filled differently in different orders, or from longer couplings than could be fitted.", "They are fitted to E = −Σ J e·e over pairs of unit vectors, so a positive J favours parallel spins. There are 7 couplings, out to 5.4 Å, which take in those of longer bonds. Of the couplings, 4 are too small to tell from none, and taken as none. The fit has no separate term for 4 bonds within that reach, the shortest at 5.42 Å, so their couplings are either missing or taken in by others. The fit misses the energies by 2.1 meV per spin, where those energies span 32 meV per spin. The spins are U 2.0 and Pu 4.0 μB, by the orders' net moments. Spin–orbit coupling is left out, and the functional describes the f moments of Pu and U badly, so what follows may be far from the truth.", "The chief couplings in meV, each with the first atom's number of such neighbours: U–Pu +8.2 (4 at 3.83 Å), +4.9 (8 at 3.83 Å); Pu–Pu −1.6 (2 at 3.84 Å).", "All of one atom's couplings add up to: U +71.7, Pu +14.7 meV.", "In the model this order is stable against every small turn, so no spiral, canting or other order lies lower.", "In a classical Monte Carlo (UppASD) it orders at 84 K, against 133 K in mean field. The Curie–Weiss temperature is +53 K for these classical spins.", "Magnons, by UppASD's linear spin-wave theory without anisotropy: their band is 81 meV wide, and the stiffness D of ħω = Dq² is 33 meV Å², the geometric mean of three principal values that run from 27 to 36. That is an exchange stiffness A of 1.2 pJ/m.", "With the same couplings, quantum spins that all had one S would have mean-field and Curie–Weiss temperatures (S + 1)/S times as large as these classical ones. But the model's moments differ in size, and if the real spins do too, no such factor holds.", "The remaining notes are on the crystal's structure and ground state.", "An order of the f orbitals strains the crystal by up to 0.3% and shifts atoms by up to 0.05 Å, which is averaged out in the structure that is given."]}, "run_times": {"this_property": ["r²SCAN+U single point, with its SCF unconverged (15 atoms, 96 k-points, spin-polarised): 9.3 min on 4 vCPUs (Intel Xeon).", "r²SCAN+U single point, with its SCF unconverged, 2 runs (30 atoms, spin-polarised): 8.2 min (60 k-points) and 19 min (48 k-points) on 16 vCPUs (Intel Xeon).", "r²SCAN+U single point, 38 runs (spin-polarised): from 4.3 min (15 atoms, 96 k-points) to 51 min (30 atoms, 60 k-points) on 16 vCPUs, summing to 13 h.", "r²SCAN+U single point (15 atoms, 96 k-points, spin-polarised): 6.6 min on 4 vCPUs (Intel Xeon).", "UppASD, classical Heisenberg Monte Carlo temperature scan with the model's ground state and spin waves (5 spins and 16 couplings per cell, supercells of some thousands of spins): 18 s on 16 vCPUs (Intel Xeon).", "Together these used 212 vCPU-hours."]}}